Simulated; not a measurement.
{"material": "amorphous Al₀.₉Hf₀.₁O₁.₅₅ on Si₃Ge", "family": "amorphous insulators on silicon, germanium and other cubic channels", "design": {"channel": "Si3Ge", "host": "Al", "guest": "Hf", "share": 0.1, "nitrogen": 0}, "what": "one periodic stack of amorphous Al₀.₉Hf₀.₁O₁.₅₅ and Si₃Ge(001), with two interfaces", "formula": "Al48Hf5Ge24O98Si64", "method": "A stack is periodic, with two abrupt interfaces on Si₃Ge(001), and has no native oxide, interlayer, hydrogen or fixed charge. The insulator has just enough extra anions to take the electrons of the faces' cut bonds. The channel is an unstrained, ordered cell of eight atoms, and not a random alloy. The insulator was melted and quenched between the faces by the learned potential PET-MAD, with every mass set to 25 u, under restraints that keep the channel whole, its back bonds free of anions, the anions apart and the film unpolarised. Then r²SCAN relaxed it for up to about eight steps at one k-point, with the channel's inner planes held, and lined up the two sides by the potentials at their atoms. The insulator's edges are medians over 6 cells of the glass alone, which PET-MAD quenched and r²SCAN relaxed. They are from PBE0 with 1/ε∞ of exact exchange, in one snapshot of PET-MAD's zero-point and 300 K vibrations. The channel's edges are HSE06's at r²SCAN's lattice, with the valence edge raised as spin–orbit coupling raises r²SCAN's. The code is our DFT code, but for the channel's lattice and spin–orbit shift and the glass's ε∞, which are VASP's.", "check_against_measurements": {"summary": "This method failed its check, against internal photoemission from one group on 12 channels and photoemission from seven groups on silicon. Between channels, a change in the insulator's conduction edge over the channel's valence edge was 0.68 eV off (root mean square), where 0.5 was allowed and predicting no change gives 0.70. A change of insulator was 0.69 eV off for electrons, against 0.64, and 0.87 for holes, against 0.92. Without silica, both were about twice as far off as predicting no change. Against internal photoemission, the conduction edges of insulators other than silica lay 0.5 eV too low on silicon, on average, and 0.5 eV too high on germanium. Barriers for holes were 0.7 eV too high on average, and Al₂O₃'s and HfO₂'s on silicon 0.9 to 2.3 eV too high. Nine of the alloy channels weren't compared, SiGe among them. The channel's gap, which the barrier for electrons subtracts, is unchecked, as are the density, the permittivity and the bonds.", "properties": {}}, "caveats": ["The potential feels no long-range field, and it sets where the ions near the interface end up, and so the interface's dipole. Melting eight pairs again in r²SCAN moved their mean barriers by up to 0.7 eV, and the standard errors leave that out.", "A stack has a gap if r²SCAN gives it over 0.3 eV at its one k-point. The others are averaged in, and the mean is unsound if they are the majority.", "By our own rule, a cell is partly crystallised if its cations' strongest Bragg peak is over half a perfect crystal's. Glassy ones have 0.15 to 0.4 of it, and some lie between.", "The hybrid's gaps of these glasses can miss those of real films by about 2 eV either way. Silica's is 9.9 eV against a measured 8.9 (Afanas'ev and Stesmans, 2000)."], "against_photoemission": "This very pair wasn't compared. In the check's Al₂O₃ on Si, the insulator's conduction edge over the channel's valence edge is 1.37 eV below the median of 4 series of measurements (whose values span 0.6 eV), and the barrier for holes is 1.87 eV above the median of 6 series of measurements (whose values span 1.0 eV). This design may miss by another amount.", "this_stack": {"electron_barrier_ev": null, "hole_barrier_ev": null, "r2scan_gap_at_one_k_point_ev": 1.242}, "mean_of_all_stacks": {"electron_barrier_ev": null, "hole_barrier_ev": null, "percent_with_a_gap": 100.0}, "partly_crystallised": false, "strongest_bragg_peak_of_the_cations": 0.222, "mean_atom_of_the_channel_faces": {"bonds_to_insulator_anions": 2.062, "bonds_to_insulator_cations": 0.0, "bonds_along_the_face": 0.0, "share_with_under_four_bonds": 0.0}, "largest_force_left_ev_angstrom": 0.093, "quench_ps": 14.7, "structure_from_learned_potential": {"lattice_angstrom": [[10.99, 0.0, 0.0], [0.0, 10.99, 0.0], [0.0, 0.0, 30.493]], "sites_fractional": [["Si", 0.9653, 0.9804, 0.4571], ["Si", 0.2684, 0.2588, 0.4481], ["Si", 0.9779, 0.4801, 0.4477], ["Si", 0.2701, 0.766, 0.4587], ["Si", 0.5242, 0.0344, 0.4463], ["Si", 0.7522, 0.2548, 0.4504], ["Si", 0.4647, 0.4718, 0.4612], ["Si", 0.7613, 0.7763, 0.4428], ["Ge", 0.126, 0.3733, 0.4061], ["Si", 0.379, 0.131, 0.4026], ["Ge", 0.1215, 0.8713, 0.4137], ["Si", 0.3792, 0.6282, 0.4122], ["Ge", 0.6176, 0.3831, 0.4108], ["Si", 0.8799, 0.1288, 0.4078], ["Ge", 0.621, 0.8842, 0.4009], ["Si", 0.8742, 0.6268, 0.4052], ["Si", 0.0016, 0.2491, 0.3608], ["Ge", 0.2465, 0.9975, 0.3629], ["Si", 0.0023, 0.7513, 0.3621], ["Ge", 0.2538, 0.5064, 0.3625], ["Si", 0.5048, 0.2548, 0.3602], ["Ge", 0.7563, 0.0084, 0.3589], ["Si", 0.4966, 0.7463, 0.3615], ["Ge", 0.7462, 0.5015, 0.3613], ["Si", 0.1236, 0.1264, 0.3154], ["Si", 0.3764, 0.3736, 0.3154], ["Si", 0.1236, 0.6264, 0.3154], ["Si", 0.3764, 0.8736, 0.3154], ["Si", 0.6236, 0.1264, 0.3154], ["Si", 0.8764, 0.3736, 0.3154], ["Si", 0.6236, 0.6264, 0.3154], ["Si", 0.8764, 0.8736, 0.3154], ["Si", 0.9986, 0.0014, 0.2713], ["Si", 0.2514, 0.2486, 0.2713], ["Si", 0.9986, 0.5014, 0.2713], ["Si", 0.2514, 0.7486, 0.2713], ["Si", 0.4986, 0.0014, 0.2713], ["Si", 0.7514, 0.2486, 0.2713], ["Si", 0.4986, 0.5014, 0.2713], ["Si", 0.7514, 0.7486, 0.2713], ["Ge", 0.1236, 0.3736, 0.2263], ["Si", 0.3764, 0.1264, 0.2263], ["Ge", 0.1236, 0.8736, 0.2263], ["Si", 0.3764, 0.6264, 0.2263], ["Ge", 0.6236, 0.3736, 0.2263], ["Si", 0.8764, 0.1264, 0.2263], ["Ge", 0.6236, 0.8736, 0.2263], ["Si", 0.8764, 0.6264, 0.2263], ["Si", 0.9986, 0.2486, 0.1802], ["Ge", 0.2514, 0.0014, 0.1802], ["Si", 0.9986, 0.7486, 0.1802], ["Ge", 0.2514, 0.5014, 0.1802], ["Si", 0.4986, 0.2486, 0.1802], ["Ge", 0.7514, 0.0014, 0.1802], ["Si", 0.4986, 0.7486, 0.1802], ["Ge", 0.7514, 0.5014, 0.1802], ["Si", 0.1236, 0.1264, 0.1352], ["Si", 0.3764, 0.3736, 0.1352], ["Si", 0.1236, 0.6264, 0.1352], ["Si", 0.3764, 0.8736, 0.1352], ["Si", 0.6236, 0.1264, 0.1352], ["Si", 0.8764, 0.3736, 0.1352], ["Si", 0.6236, 0.6264, 0.1352], ["Si", 0.8764, 0.8736, 0.1352], ["Si", 0.0024, 0.9978, 0.0897], ["Si", 0.2497, 0.2535, 0.0895], ["Si", 0.9997, 0.4992, 0.0882], ["Si", 0.2512, 0.751, 0.0896], ["Si", 0.4987, 0.9981, 0.092], ["Si", 0.7522, 0.2537, 0.091], ["Si", 0.5033, 0.4916, 0.0909], ["Si", 0.759, 0.7457, 0.0919], ["Ge", 0.1178, 0.3684, 0.0402], ["Si", 0.3858, 0.1325, 0.0476], ["Ge", 0.1227, 0.8703, 0.0398], ["Si", 0.3796, 0.6191, 0.0494], ["Ge", 0.6269, 0.3688, 0.0414], ["Si", 0.8853, 0.1362, 0.0487], ["Ge", 0.6277, 0.8677, 0.0507], ["Si", 0.8806, 0.6308, 0.0424], ["Si", 0.0108, 0.2231, 0.9926], ["Ge", 0.24, 0.0334, 0.0007], ["Si", 0.0216, 0.7241, 0.9918], ["Ge", 0.2397, 0.5175, 0.9995], ["Si", 0.5308, 0.2134, 0.9973], ["Ge", 0.7442, 0.0154, 0.0102], ["Si", 0.5242, 0.7221, 0.0081], ["Ge", 0.7368, 0.5217, 0.9967], ["Al", 0.2523, 0.5822, 0.6172], ["Al", 0.9009, 0.7491, 0.5867], ["O", 0.3901, 0.8438, 0.6424], ["Al", 0.8503, 0.4526, 0.8163], ["O", 0.2531, 0.4086, 0.732], ["O", 0.1532, 0.5257, 0.5729], ["Hf", 0.9596, 0.3114, 0.7115], ["O", 0.6121, 0.6905, 0.5698], ["Al", 0.5414, 0.5498, 0.5628], ["Al", 0.3909, 0.2198, 0.5745], ["Al", 0.2964, 0.9987, 0.8071], ["O", 0.0303, 0.9461, 0.8932], ["O", 0.0027, 0.0047, 0.685], ["O", 0.0867, 0.2081, 0.8407], ["O", 0.9027, 0.3185, 0.7801], ["O", 0.9049, 0.4059, 0.5715], ["O", 0.5147, 0.2471, 0.5417], ["O", 0.6297, 0.1436, 0.4573], ["Al", 0.8138, 0.9504, 0.8266], ["Al", 0.2523, 0.7905, 0.667], ["Al", 0.8254, 0.344, 0.9186], ["O", 0.9999, 0.538, 0.8111], ["Al", 0.8034, 0.4614, 0.6106], ["Al", 0.3786, 0.8621, 0.9323], ["O", 0.712, 0.031, 0.5376], ["O", 0.756, 0.2509, 0.5078], ["Hf", 0.6375, 0.8493, 0.5333], ["Al", 0.2336, 0.2596, 0.8394], ["O", 0.7878, 0.574, 0.7789], ["Al", 0.3828, 0.3669, 0.9226], ["Al", 0.3488, 0.1067, 0.9015], ["Al", 0.55, 0.3802, 0.6411], ["O", 0.4843, 0.5181, 0.7838], ["Al", 0.4872, 0.7496, 0.6068], ["Al", 0.5186, 0.8479, 0.7686], ["O", 0.3601, 0.6282, 0.8511], ["O", 0.4645, 0.4608, 0.6827], ["O", 0.8835, 0.369, 0.4644], ["Al", 0.379, 0.0036, 0.6334], ["O", 0.4459, 0.7419, 0.7339], ["O", 0.6384, 0.8949, 0.735], ["Al", 0.1053, 0.8031, 0.9001], ["Al", 0.5288, 0.1654, 0.6979], ["O", 0.8906, 0.3575, 0.8632], ["Hf", 0.3786, 0.5821, 0.7285], ["Al", 0.2431, 0.7071, 0.822], ["Al", 0.9694, 0.6994, 0.8151], ["O", 0.8377, 0.106, 0.6102], ["O", 0.6167, 0.7746, 0.6472], ["O", 0.6729, 0.7424, 0.4839], ["O", 0.9852, 0.7711, 0.9405], ["O", 0.0172, 0.5226, 0.4965], ["O", 0.8494, 0.9469, 0.9748], ["O", 0.4664, 0.4174, 0.8755], ["Al", 0.12, 0.8636, 0.5761], ["O", 0.2053, 0.9713, 0.5454], ["O", 0.7609, 0.9423, 0.8907], ["O", 0.6553, 0.9967, 0.8221], ["Al", 0.5601, 0.1091, 0.7967], ["O", 0.9815, 0.0279, 0.5095], ["O", 0.1853, 0.7591, 0.6144], ["O", 0.0099, 0.4856, 0.7288], ["O", 0.2278, 0.2337, 0.5683], ["O", 0.1027, 0.7336, 0.8464], ["O", 0.4539, 0.262, 0.9562], ["Al", 0.763, 0.7038, 0.6518], ["Al", 0.6082, 0.9777, 0.8798], ["O", 0.3045, 0.4776, 0.9492], ["Al", 0.8663, 0.0107, 0.5573], ["O", 0.4646, 0.8479, 0.5602], ["O", 0.9341, 0.2626, 0.9505], ["O", 0.1817, 0.8541, 0.7116], ["O", 0.8023, 0.4809, 0.9471], ["O", 0.3459, 0.8767, 0.4795], ["Al", 0.889, 0.9101, 0.9225], ["O", 0.0284, 0.7413, 0.5524], ["O", 0.6373, 0.4558, 0.6012], ["O", 0.1239, 0.1329, 0.9787], ["O", 0.2186, 0.4259, 0.6385], ["O", 0.8588, 0.8767, 0.4622], ["O", 0.2926, 0.1747, 0.7935], ["Al", 0.8928, 0.6035, 0.7354], ["O", 0.5108, 0.5108, 0.5094], ["O", 0.839, 0.1766, 0.7064], ["O", 0.5549, 0.2527, 0.8167], ["O", 0.8827, 0.8086, 0.6423], ["O", 0.3248, 0.0113, 0.948], ["O", 0.2129, 0.1631, 0.483], ["Al", 0.455, 0.7579, 0.8498], ["O", 0.3382, 0.8348, 0.8176], ["O", 0.5057, 0.0296, 0.6685], ["O", 0.6255, 0.2497, 0.6614], ["O", 0.8385, 0.3624, 0.6555], ["Al", 0.7555, 0.0373, 0.7304], ["O", 0.9781, 0.7323, 0.756], ["O", 0.7492, 0.9889, 0.6734], ["O", 0.4014, 0.0602, 0.5804], ["O", 0.2951, 0.2571, 0.8925], ["Al", 0.8958, 0.3253, 0.5219], ["O", 0.8061, 0.851, 0.5605], ["Hf", 0.0353, 0.9059, 0.7428], ["O", 0.2551, 0.7921, 0.9107], ["O", 0.6293, 0.1094, 0.9829], ["O", 0.6193, 0.6329, 0.9826], ["Al", 0.8945, 0.9711, 0.6431], ["O", 0.5739, 0.7353, 0.8111], ["O", 0.9967, 0.957, 0.5935], ["Al", 0.1134, 0.1164, 0.6719], ["Al", 0.934, 0.2348, 0.8297], ["Al", 0.6069, 0.3383, 0.8604], ["Al", 0.6199, 0.1516, 0.5185], ["O", 0.5089, 0.0127, 0.5013], ["Al", 0.3893, 0.4814, 0.8304], ["Al", 0.7811, 0.2051, 0.6522], ["O", 0.2801, 0.6329, 0.6744], ["O", 0.5032, 0.8492, 0.8924], ["Al", 0.3707, 0.9546, 0.5315], ["O", 0.1266, 0.6255, 0.981], ["O", 0.2465, 0.0408, 0.8614], ["Al", 0.333, 0.3632, 0.6718], ["O", 0.6233, 0.132, 0.7424], ["O", 0.411, 0.6016, 0.5973], ["O", 0.2194, 0.6826, 0.4983], ["O", 0.4454, 0.9968, 0.781], ["O", 0.8686, 0.8023, 0.8346], ["O", 0.4937, 0.0833, 0.8828], ["Al", 0.609, 0.9076, 0.679], ["O", 0.6888, 0.468, 0.8368], ["O", 0.0477, 0.2485, 0.6472], ["Al", 0.1061, 0.6159, 0.5283], ["O", 0.689, 0.2798, 0.903], ["O", 0.129, 0.9728, 0.7948], ["O", 0.2418, 0.0547, 0.6518], ["O", 0.4402, 0.8052, 0.9782], ["Hf", 0.0986, 0.346, 0.5924], ["O", 0.3587, 0.3665, 0.4676], ["O", 0.9104, 0.0791, 0.8375], ["O", 0.4171, 0.3057, 0.6231], ["O", 0.1171, 0.2025, 0.724], ["Al", 0.6334, 0.5807, 0.8], ["Al", 0.1325, 0.1214, 0.5296], ["Al", 0.2636, 0.2483, 0.7446], ["O", 0.8632, 0.9709, 0.7652], ["Al", 0.1326, 0.4911, 0.774], ["O", 0.3815, 0.2303, 0.7054], ["O", 0.2309, 0.6203, 0.7732], ["O", 0.0209, 0.2389, 0.5397], ["Al", 0.0761, 0.0432, 0.8486], ["O", 0.8258, 0.6178, 0.6062], ["O", 0.7904, 0.6104, 0.694], ["O", 0.2426, 0.4118, 0.8182]]}, "structure_after_r2scan": {"lattice_angstrom": [[10.99, 0.0, 0.0], [0.0, 10.99, 0.0], [0.0, 0.0, 30.493]], "sites_fractional": [["Si", 0.9597, 0.9805, 0.4566], ["Si", 0.2685, 0.2553, 0.4478], ["Si", 0.9703, 0.4758, 0.446], ["Si", 0.252, 0.7497, 0.4571], ["Si", 0.5227, 0.0328, 0.4463], ["Si", 0.7499, 0.255, 0.4492], ["Si", 0.4617, 0.4696, 0.4596], ["Si", 0.7582, 0.7755, 0.4433], ["Ge", 0.1249, 0.3723, 0.4068], ["Si", 0.3783, 0.1292, 0.4021], ["Ge", 0.1187, 0.8749, 0.4138], ["Si", 0.3765, 0.626, 0.4121], ["Ge", 0.6142, 0.381, 0.4104], ["Si", 0.8744, 0.1261, 0.4077], ["Ge", 0.619, 0.8824, 0.4011], ["Si", 0.8726, 0.6284, 0.4054], ["Si", 0.9991, 0.2474, 0.3609], ["Ge", 0.2458, 0.9969, 0.3621], ["Si", 0.0017, 0.7522, 0.3618], ["Ge", 0.2534, 0.5045, 0.362], ["Si", 0.5036, 0.253, 0.3595], ["Ge", 0.7543, 0.0061, 0.3584], ["Si", 0.4947, 0.7447, 0.3612], ["Ge", 0.7453, 0.5005, 0.3611], ["Si", 0.1236, 0.1264, 0.3154], ["Si", 0.3764, 0.3736, 0.3154], ["Si", 0.1236, 0.6264, 0.3154], ["Si", 0.3764, 0.8736, 0.3154], ["Si", 0.6236, 0.1264, 0.3154], ["Si", 0.8764, 0.3736, 0.3154], ["Si", 0.6236, 0.6264, 0.3154], ["Si", 0.8764, 0.8736, 0.3154], ["Si", 0.9986, 0.0014, 0.2713], ["Si", 0.2514, 0.2486, 0.2713], ["Si", 0.9986, 0.5014, 0.2713], ["Si", 0.2514, 0.7486, 0.2713], ["Si", 0.4986, 0.0014, 0.2713], ["Si", 0.7514, 0.2486, 0.2713], ["Si", 0.4986, 0.5014, 0.2713], ["Si", 0.7514, 0.7486, 0.2713], ["Ge", 0.1236, 0.3736, 0.2263], ["Si", 0.3764, 0.1264, 0.2263], ["Ge", 0.1236, 0.8736, 0.2263], ["Si", 0.3764, 0.6264, 0.2263], ["Ge", 0.6236, 0.3736, 0.2263], ["Si", 0.8764, 0.1264, 0.2263], ["Ge", 0.6236, 0.8736, 0.2263], ["Si", 0.8764, 0.6264, 0.2263], ["Si", 0.9986, 0.2486, 0.1802], ["Ge", 0.2514, 0.0014, 0.1802], ["Si", 0.9986, 0.7486, 0.1802], ["Ge", 0.2514, 0.5014, 0.1802], ["Si", 0.4986, 0.2486, 0.1802], ["Ge", 0.7514, 0.0014, 0.1802], ["Si", 0.4986, 0.7486, 0.1802], ["Ge", 0.7514, 0.5014, 0.1802], ["Si", 0.1236, 0.1264, 0.1352], ["Si", 0.3764, 0.3736, 0.1352], ["Si", 0.1236, 0.6264, 0.1352], ["Si", 0.3764, 0.8736, 0.1352], ["Si", 0.6236, 0.1264, 0.1352], ["Si", 0.8764, 0.3736, 0.1352], ["Si", 0.6236, 0.6264, 0.1352], ["Si", 0.8764, 0.8736, 0.1352], ["Si", 0.0018, 0.9972, 0.0899], ["Si", 0.2491, 0.2528, 0.0896], ["Si", 0.9993, 0.4987, 0.0884], ["Si", 0.2508, 0.7503, 0.0897], ["Si", 0.4987, 0.9973, 0.0921], ["Si", 0.7512, 0.2543, 0.091], ["Si", 0.5026, 0.4911, 0.0909], ["Si", 0.7574, 0.7468, 0.0918], ["Ge", 0.1163, 0.367, 0.0401], ["Si", 0.3825, 0.1292, 0.0477], ["Ge", 0.121, 0.8686, 0.0396], ["Si", 0.3778, 0.6175, 0.0496], ["Ge", 0.624, 0.3674, 0.0408], ["Si", 0.8823, 0.1338, 0.0494], ["Ge", 0.6252, 0.8668, 0.0497], ["Si", 0.8776, 0.6282, 0.0427], ["Si", 0.0071, 0.2206, 0.994], ["Ge", 0.2357, 0.031, 0.0016], ["Si", 0.02, 0.719, 0.9934], ["Ge", 0.2397, 0.5147, 0.0001], ["Si", 0.5256, 0.2101, 0.9978], ["Ge", 0.7421, 0.0152, 0.0106], ["Si", 0.5214, 0.7195, 0.0082], ["Ge", 0.7346, 0.5206, 0.9969], ["Al", 0.2424, 0.5752, 0.6157], ["Al", 0.8887, 0.7466, 0.5861], ["O", 0.3803, 0.8347, 0.6425], ["Al", 0.8409, 0.4423, 0.8157], ["O", 0.2407, 0.3996, 0.7313], ["O", 0.1432, 0.5186, 0.5713], ["Hf", 0.9493, 0.3007, 0.7108], ["O", 0.6024, 0.6858, 0.5687], ["Al", 0.5341, 0.5444, 0.562], ["Al", 0.3822, 0.2137, 0.5743], ["Al", 0.2876, 0.9871, 0.8069], ["O", 0.0225, 0.9353, 0.892], ["O", 0.9912, 0.9958, 0.6846], ["O", 0.0778, 0.1979, 0.8405], ["O", 0.8942, 0.3086, 0.7802], ["O", 0.8983, 0.3945, 0.5742], ["O", 0.509, 0.2428, 0.5429], ["O", 0.6228, 0.1437, 0.4597], ["Al", 0.8053, 0.9395, 0.8263], ["Al", 0.2407, 0.7828, 0.6657], ["Al", 0.8204, 0.3396, 0.9195], ["O", 0.9892, 0.5278, 0.8101], ["Al", 0.7954, 0.4547, 0.6116], ["Al", 0.3709, 0.8537, 0.9322], ["O", 0.7041, 0.0318, 0.536], ["O", 0.7549, 0.2603, 0.5068], ["Hf", 0.6256, 0.8486, 0.5323], ["Al", 0.2259, 0.2465, 0.8392], ["O", 0.7766, 0.5613, 0.7773], ["Al", 0.3757, 0.3583, 0.9225], ["Al", 0.342, 0.0984, 0.9016], ["Al", 0.5399, 0.3739, 0.6413], ["O", 0.4749, 0.5065, 0.7826], ["Al", 0.4793, 0.7424, 0.6064], ["Al", 0.5108, 0.8367, 0.768], ["O", 0.3503, 0.6152, 0.8499], ["O", 0.4531, 0.4534, 0.6828], ["O", 0.8763, 0.3604, 0.4574], ["Al", 0.3684, 0.9945, 0.6325], ["O", 0.4345, 0.7323, 0.734], ["O", 0.6287, 0.8847, 0.734], ["Al", 0.0978, 0.7928, 0.9004], ["Al", 0.5173, 0.1572, 0.6976], ["O", 0.8827, 0.3493, 0.8631], ["Hf", 0.3653, 0.5742, 0.7277], ["Al", 0.2324, 0.6951, 0.8221], ["Al", 0.9608, 0.689, 0.8144], ["O", 0.8289, 0.0993, 0.6099], ["O", 0.6064, 0.7665, 0.6472], ["O", 0.6704, 0.7398, 0.4844], ["O", 0.9795, 0.765, 0.9417], ["O", 0.9845, 0.4971, 0.5008], ["O", 0.8455, 0.9506, 0.9735], ["O", 0.4584, 0.4066, 0.8747], ["Al", 0.1089, 0.8571, 0.5745], ["O", 0.1941, 0.9682, 0.5455], ["O", 0.7538, 0.9299, 0.8902], ["O", 0.647, 0.9849, 0.8218], ["Al", 0.5512, 0.0978, 0.7969], ["O", 0.9753, 0.0287, 0.5093], ["O", 0.1757, 0.7519, 0.6125], ["O", 0.9993, 0.4754, 0.728], ["O", 0.219, 0.226, 0.5689], ["O", 0.0924, 0.721, 0.8469], ["O", 0.448, 0.2537, 0.9558], ["Al", 0.7518, 0.6946, 0.6509], ["Al", 0.6005, 0.9642, 0.8795], ["O", 0.3014, 0.4714, 0.9494], ["Al", 0.8567, 0.0073, 0.5565], ["O", 0.4583, 0.8472, 0.5627], ["O", 0.9295, 0.2605, 0.9518], ["O", 0.1684, 0.842, 0.7108], ["O", 0.7972, 0.4787, 0.9465], ["O", 0.3256, 0.8403, 0.4884], ["Al", 0.8826, 0.9027, 0.9226], ["O", 0.0156, 0.7334, 0.5511], ["O", 0.6287, 0.4505, 0.602], ["O", 0.12, 0.1303, 0.9793], ["O", 0.2076, 0.4204, 0.6378], ["O", 0.8563, 0.8742, 0.4636], ["O", 0.2841, 0.1636, 0.7925], ["Al", 0.8822, 0.5933, 0.7344], ["O", 0.5092, 0.5061, 0.5082], ["O", 0.8272, 0.1682, 0.7067], ["O", 0.5517, 0.2411, 0.8174], ["O", 0.8696, 0.8012, 0.6423], ["O", 0.3161, 0.0033, 0.9478], ["O", 0.2176, 0.1575, 0.4831], ["Al", 0.4446, 0.7457, 0.8495], ["O", 0.3266, 0.8233, 0.818], ["O", 0.494, 0.0221, 0.668], ["O", 0.6146, 0.2425, 0.6617], ["O", 0.8282, 0.3541, 0.6564], ["Al", 0.7443, 0.028, 0.73], ["O", 0.9675, 0.7216, 0.7554], ["O", 0.7367, 0.9838, 0.6726], ["O", 0.3911, 0.0549, 0.5801], ["O", 0.2875, 0.2483, 0.8924], ["Al", 0.8993, 0.3428, 0.5185], ["O", 0.7925, 0.85, 0.561], ["Hf", 0.0241, 0.8957, 0.7422], ["O", 0.2486, 0.7834, 0.9096], ["O", 0.6251, 0.107, 0.9836], ["O", 0.6169, 0.6311, 0.9825], ["Al", 0.8825, 0.9634, 0.6426], ["O", 0.5639, 0.7236, 0.8105], ["O", 0.9838, 0.9458, 0.5929], ["Al", 0.1032, 0.1065, 0.6714], ["Al", 0.9249, 0.2252, 0.83], ["Al", 0.6006, 0.3292, 0.8609], ["Al", 0.6235, 0.1613, 0.5193], ["O", 0.4957, 0.9947, 0.4988], ["Al", 0.3807, 0.4686, 0.8292], ["Al", 0.7696, 0.1964, 0.6523], ["O", 0.2687, 0.6252, 0.6733], ["O", 0.4951, 0.8369, 0.8918], ["Al", 0.3593, 0.9442, 0.5318], ["O", 0.1248, 0.6215, 0.9812], ["O", 0.2388, 0.0347, 0.8606], ["Al", 0.3215, 0.3562, 0.6708], ["O", 0.611, 0.1211, 0.7422], ["O", 0.4019, 0.5944, 0.5963], ["O", 0.1758, 0.6511, 0.4857], ["O", 0.4372, 0.9843, 0.7817], ["O", 0.859, 0.7914, 0.833], ["O", 0.486, 0.0704, 0.8825], ["Al", 0.5971, 0.9004, 0.6784], ["O", 0.68, 0.4585, 0.8362], ["O", 0.0393, 0.2388, 0.6466], ["Al", 0.0835, 0.6019, 0.5269], ["O", 0.6835, 0.2757, 0.904], ["O", 0.1197, 0.9613, 0.7945], ["O", 0.2304, 0.0409, 0.6518], ["O", 0.4355, 0.7997, 0.9777], ["Hf", 0.088, 0.3389, 0.5918], ["O", 0.3566, 0.3637, 0.4677], ["O", 0.9017, 0.0688, 0.8369], ["O", 0.4072, 0.3006, 0.6227], ["O", 0.1071, 0.192, 0.7237], ["Al", 0.6234, 0.5691, 0.7988], ["Al", 0.1273, 0.1216, 0.5282], ["Al", 0.2533, 0.2392, 0.744], ["O", 0.8525, 0.961, 0.7644], ["Al", 0.1216, 0.4802, 0.773], ["O", 0.3702, 0.2227, 0.7044], ["O", 0.2184, 0.6104, 0.7729], ["O", 0.0211, 0.2468, 0.5347], ["Al", 0.0675, 0.0334, 0.8479], ["O", 0.8172, 0.6113, 0.6049], ["O", 0.7816, 0.5987, 0.6922], ["O", 0.2338, 0.3988, 0.817]]}, "definitions": "The barrier for holes is the channel's valence edge less the insulator's, and that for electrons is the insulator's conduction edge less the channel's. By our own rule, the glass's valence edge passes over one filled level for every 20 anions, which in oxides usually puts it 0.2 to 0.7 eV under the highest, and with nitrogen can put it further. Its conduction edge passes over up to as many empty levels that are spread over fewer than ten atoms.", "notes_on_the_results": {"why_null": "On silicon, melts by this potential put the conduction edges of Al₂O₃, AlN and ZrO₂ 0.9 to 1.7 eV below those from internal photoemission. Si₃Ge wasn't compared, but its faces are mostly silicon, so its barriers are left null too where the cations are mostly Al or mostly Zr."}, "run_times": ["r²SCAN and HSE06 on the channel's crystal in our DFT code (8 atoms): 120 s on 16 vCPUs (Intel Xeon).", "melt, quench and vibrations of the glass with PET-MAD, 6 runs (120 atoms): 1,011 to 3,952 s each on 4 vCPUs (AMD EPYC, Intel Xeon).", "r²SCAN relaxation of the glass in our DFT code, 6 runs (120 atoms): 106 to 282 s each on 16 vCPUs (AMD EPYC, Intel Xeon).", "levels of the glass in our DFT code, once with HSE06 and twice with dielectric-dependent PBE0, 6 runs (120 atoms): 231 to 403 s each on 16 vCPUs (AMD EPYC, Intel Xeon).", "melt and quench of the insulator on the channel with PET-MAD, 10 runs (239 atoms): 522 to 1,319 s each on 16 vCPUs (AMD EPYC, Intel Xeon).", "r²SCAN relaxation of the stack in our DFT code, 10 runs (239 atoms): 131 to 323 s each on 16 vCPUs (AMD EPYC, Intel Xeon)."]}